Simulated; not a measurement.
{"formula": "In2HfI6", "space_group": "R-3", "property": "effective masses", "method": {"name": "r²SCAN+rVV10 without spin–orbit coupling or phonons, as the bare bands' conductivity masses, averaged over each edge's carriers at 300 K", "program": "The DFT code and BoltzTraP2 26.3.1", "known_error": "In our tests against HSE06 with spin–orbit coupling, r²SCAN's mean masses were 8% off for the electrons of 12 semiconductors and 13% off for the holes of nine, which were mostly too light."}, "notes": ["A carrier's mass is the harmonic mean over directions.", "The distance to the next band is the least at one k-point, among the states within 0.1 eV of the edge.", "Spin–orbit coupling on its heavy atoms can change the masses markedly.", "Coordinates of k are in the reciprocal axes of the conventional cell.", "The remaining notes are on the crystal's structure and ground state.", "The gap of a halide in r²SCAN+rVV10 is typically 25 to 35% too narrow, by our tests.", "With spin–orbit coupling a gap in r²SCAN+rVV10 is usually too narrow, so it needn't be nearer the real one than the gap without."], "caution": "The crystal's structure or ground state is in some doubt; see the notes after the results.", "structure": {"cell": {"a": 8.019, "c": 19.287}, "sites": [["In", "6c", 0, 0, 0.2969], ["Hf", "3a", 0, 0, 0], ["I", "18f", 0.0751, 0.3202, 0.0847]], "relaxed_in": "r²SCAN+rVV10", "starting_structure": "a calculated one, made by putting other elements into a structure from the Materials Project or the Crystallography Open Database and relaxing it with the learned potential PET-OMat"}, "values": {"electron_mass_mₑ": 2.5, "electron_masses_by_direction_mₑ": {"in the ab plane": 2.7, "along c": 2.2}, "electron_density_of_states_mass_mₑ": 4.3, "effective_density_of_conduction_states_at_300_K_per_cm3": 2.2e+20, "conduction_bottom_at": "Γ", "distance_to_the_next_conduction_band_eV": 0.0, "hole_mass_mₑ": 1.1, "hole_masses_by_direction_mₑ": {"in the ab plane": 0.74, "along c": 8.3}, "hole_density_of_states_mass_mₑ": 4.8, "effective_density_of_valence_states_at_300_K_per_cm3": 2.6e+20, "valence_top_at": "zone-boundary point k = (0, 0, 1.5)", "distance_to_the_next_valence_band_eV": 0.35}, "ground_state": {"method": "r²SCAN+rVV10", "program": "dft", "energy_above_hull_meV_per_atom": 12, "magnetic_order": "none"}, "notes_on_the_results": {"notes": ["Two bands meet at the conduction bottom, to within 5 meV.", "The remaining notes are on the crystal's structure and ground state.", "The crystal's relaxation moved far from the starting structure.", "The crystal lies 12 meV per atom above another structure of this formula, one from OQMD in space group P2_1/c."]}, "run_times": {"this_property": ["r²SCAN+rVV10 single point with band energies (9 atoms, 3×3×3 k-mesh, bands at 30 k-points): 25 s on 4 vCPUs (Intel Xeon).", "r²SCAN+rVV10 single point with band energies, 4 runs (9 atoms, 3×3×3 k-mesh): from 28 s (bands at 228 k-points) to 35 s (bands at 320 k-points) on 16 vCPUs (Intel Xeon), summing to 2.0 min.", "BoltzTraP2, band interpolation and Boltzmann transport (9 atoms, 5 bands, 491 irreducible k-points): 5 s on 4 vCPUs (AMD EPYC).", "Together these used 35 vCPU-minutes."]}}